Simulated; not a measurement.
{"formula": "TiGeO3", "space_group": "I4/m", "property": "Seebeck coefficient against doping and temperature", "of": {"carriers": "holes"}, "method": {"name": "Boltzmann equation at a constant relaxation time, on HSE06's bands with spin–orbit coupling, as our own script fitted them to its levels and r²SCAN's", "program": "The DFT code and BoltzTraP2 26.3.1", "known_error": "In our only tests with gaps over 1 eV in r²SCAN, on three oxides and TiCoSb, whose gaps reach 2.2 eV, it fell short of all 14 measured coefficients, typically by a third. Our checks add no k-points between the lines that a note describes, so a value can occasionally be off by several times what they show, above all where many bands cross near an edge, as in a supercell."}, "notes": ["Each mass is that of one parabolic band with as many holes and the same conductivity or Seebeck coefficient.", "The values without an axis are for grains of all orientations side by side.", "While one sign of carrier conducts, the coefficient depends on how the relaxation time changes with energy, and not on its length. The second set of values has scattering in proportion to the density of states, which in doped crystals missed measurements by more, nearly always falling short, and sometimes had the wrong sign.", "Doping only moves the Fermi level in the static crystal's bands, which is crude at 10²¹ per cm³. Phonon drag and polarons are left out, and whether the crystal can be so doped or so heated isn't calculated.", "The remaining notes are on the crystal's structure and ground state.", "In our tests on oxides, the gap in r²SCAN with a U missed measured ones by 0.5 eV on average, and was about as often too wide as too narrow."], "structure": {"cell": {"a": 12.173, "c": 3.691}, "sites": [["Ti", "8h", 0.0351, 0.3535, 0], ["Ge", "8h", 0.3118, 0.3607, 0], ["O", "8h", 0.0547, 0.763, 0], ["O", "8h", 0.1048, 0.5259, 0], ["O", "8h", 0.1744, 0.2959, 0]], "relaxed_in": "r²SCAN+U+rVV10 (U = 1.4 eV on Ti)", "starting_structure": "a guess, made by putting other elements into another crystal's structure, and relaxing or resizing it with learned potentials"}, "values": {"net_doping_per_cm3": [1e+18, 1e+19, 1e+20, 1e+21], "seebeck_coefficient_microvolt_per_K": {"300 K": [513, 317, 144, 72], "600 K": [645, 448, 262, 136], "900 K": [741, 543, 350, 185]}, "seebeck_coefficient_with_scattering_by_density_of_states_microvolt_per_K": {"300 K": [455, 260, 88, -26], "600 K": [555, 358, 168, 16], "900 K": [632, 434, 239, 67]}, "seebeck_coefficient_by_axis_microvolt_per_K": {"a": {"300 K": [517, 322, 148, 66], "600 K": [643, 446, 259, 122], "900 K": [727, 529, 335, 164]}, "c": {"300 K": [495, 299, 123, 112], "600 K": [652, 456, 278, 199], "900 K": [794, 596, 406, 252]}}, "conductivity_over_relaxation_time_1e18_per_ohm_m_s": {"300 K": [0.024, 0.24, 2.2, 14], "600 K": [0.017, 0.17, 1.6, 11], "900 K": [0.012, 0.11, 1.1, 8.8]}, "conductivity_over_relaxation_time_by_axis_1e18_per_ohm_m_s": {"a": {"300 K": [0.029, 0.29, 2.7, 18], "600 K": [0.021, 0.21, 2.0, 14], "900 K": [0.014, 0.14, 1.3, 10]}, "c": {"300 K": [0.014, 0.14, 1.2, 5.4], "600 K": [0.0091, 0.09, 0.83, 6.0], "900 K": [0.007, 0.07, 0.69, 6.2]}}, "fermi_level_below_the_valence_band_top_eV": {"300 K": [-0.09, -0.03, 0.05, 0.2], "600 K": [-0.25, -0.13, 0.0, 0.16], "900 K": [-0.46, -0.28, -0.1, 0.1]}, "conductivity_mass_in_electron_masses": {"300 K": [1.2, 1.2, 1.3, 2.0], "600 K": [1.6, 1.6, 1.7, 2.6], "900 K": [2.4, 2.5, 2.5, 3.2]}, "seebeck_mass_in_electron_masses": {"300 K": [1.2, 1.2, 1.2, 2.5], "600 K": [1.6, 1.6, 1.7, 2.6], "900 K": [2.3, 2.3, 2.3, 2.8]}, "highest_power_factor_over_relaxation_time_1e10_W_per_m_K2_s": {"300 K": 7.1, "600 K": 20, "900 K": 30}, "doping_at_that_power_factor_per_cm3": {"300 K": 1e+21, "600 K": 1e+21, "900 K": 1e+21}, "seebeck_coefficient_at_that_power_factor_microvolt_per_K": {"300 K": 72, "600 K": 136, "900 K": 185}, "with_a_coefficient_of_at_least_100_microvolt_per_K": {"highest_power_factor_over_relaxation_time_1e10_W_per_m_K2_s": {"300 K": 4.7}, "doping_at_that_power_factor_per_cm3": {"300 K": 2e+20}, "seebeck_coefficient_at_that_power_factor_microvolt_per_K": {"300 K": 102}}, "gap_of_these_bands_eV": 2.69}, "ground_state": {"method": "r²SCAN+U+rVV10", "program": "dft", "energy_above_hull_meV_per_atom": 195, "magnetic_order": "none"}, "notes_on_the_results": {"notes": ["The bands are r²SCAN's, corrected by a fit to HSE06's own levels at 38 k-points. Near the edges the fit misses a point that is left out of it by about 2 meV, on average.", "The bands have a gap of 2.69 eV, against a gap of 1.87 eV in r²SCAN with spin–orbit coupling.", "Within 0.3 eV of their top, the valence bands have maxima at the zone-boundary point k = (1, 0, 0) (one valley), at the zone-boundary point k = (0.5, 0.5, 0.5) (one valley, 0.24 eV lower) and at the zone-boundary point k = (0.5, 0, 0.5) (one valley, 0.27 eV lower). Here k is in the reciprocal axes of the conventional cell. Valleys with a barrier of under 15 meV between them count as one. Where two bands cross, the interpolation can make the crossing look like a valley.", "The sums count the calculated bands' states within 1.2 eV of the band edges, with BoltzTraP2's limit on the Fermi function's argument (fd._FD_XMAX) set to 60. For the second set, our script finds the mean squared velocity at each energy in bins of 0.005 meV, on up to eight randomly shifted k-meshes.", "BoltzTraP2 interpolated the bands from 350 k-points that symmetry leaves distinct, and misses further points near the edges by about 1 meV. The crystal's lattice planes lie up to 8.6 Å apart, so each k-point near a band edge was put on a line of 12 across the zone, at right angles to those planes. As a check, the sums were repeated with lines of half as many, with other random shifts. That changes the given tables of Seebeck coefficients and conductivities by 3% or less, with a coefficient's size taken as at least 86 μV/K and at most 500.", "The highest power factor is sought among the dopings of 10¹⁷ to 10²¹ per cm³ that give the coefficient the carriers' own sign, and leave the Fermi level within 0.5 eV of the gap. At 300, 600 and 900 K it is still rising at one of those limits. At 300 K its coefficient is under 100 μV/K in size, so the carriers' own conduction of heat would leave a poor thermoelectric.", "The remaining notes are on the crystal's structure and ground state.", "Another structure of this formula, one from the Materials Project in space group R-3, lies 76 meV per atom below the crystal."]}, "run_times": {"this_property": ["r²SCAN single point, 2 runs (20 atoms): 7 s (48 k-points) and 12 s (135 k-points) on 4 vCPUs (AMD EPYC).", "r²SCAN single point with band energies (20 atoms, 48 k-points, bands at 36 k-points): 6 s on 16 vCPUs (AMD EPYC).", "r²SCAN single point with band energies (20 atoms, 48 k-points, bands at 3 k-points): 9 s on 4 vCPUs (AMD EPYC).", "r²SCAN+SOC single point with band energies, 6 runs (20 atoms, 48 k-points): from 11 s (bands at 4 k-points) to 62 s (bands at 76 k-points) on 16 vCPUs (Intel Xeon), summing to 2.7 min.", "Gaussian-process model of a hybrid's correction to the bands, 3 runs: 1 to 2 s each on 4 vCPUs (AMD EPYC), summing to 5 s.", "HSE06+SOC single point with band energies, 4 runs (20 atoms, 24 k-points, light settings): from 91 s (bands at 6 k-points) to 2.0 min (bands at 9 k-points) on 32 vCPUs (Intel Xeon), summing to 6.8 min.", "r²SCAN+SOC single point with band energies, 3 runs (20 atoms, 48 k-points): from 38 s (bands at 76 k-points) to 49 s (bands at 75 k-points) on 16 vCPUs (Intel Xeon), summing to 2.2 min.", "BoltzTraP2, band interpolation and Boltzmann transport, 2 runs (20 atoms, 8 bands): 10 s (350 irreducible k-points) and 10 s (207 irreducible k-points) on 4 vCPUs (AMD EPYC).", "BoltzTraP2, band interpolation and search for valleys (20 atoms, 8 bands, 129 irreducible k-points): 4 s on 4 vCPUs (AMD EPYC).", "Together these used 5.0 vCPU-hours."]}}